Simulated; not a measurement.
{"formula": "NaSrB5O9", "space_group": "P2_1/c", "property": "relaxed structure and formation energy", "method": {"name": "r²SCAN", "program": "dft", "known_error": "On oxides and halides in our tests, it missed measured formation enthalpies by 0.07 eV per atom and volumes by 1% on average. Its competing phases and elements may have used any of our builds. Put on one zero, their energies agreed within 0.13 meV per atom in nine of ten, but about one magnetic run in fifty ended in another state."}, "notes": ["A learned potential took the relaxation's first steps, and DFT finished it. No distortion of lower symmetry was looked for, except any that an order of spins or orbitals brings, so the crystal may be unstable against one.", "The hull is built from a list of measured and predicted phases of these elements, in the same method. Most of those were relaxed by a learned potential and then loosely by DFT, which in a few left the potential's cell as it was.", "A label such as B1 counts that element's sites, in the structure's order.", "The formation energy is relative to bcc Na, fcc Sr (ferromagnetic in r²SCAN, unlike the real metal; the moments lower that metal by about 8 meV per Sr atom), α-rhombohedral B and O₂ molecules.", "Our list of phases has no other structure of this formula, so none was compared.", "The gap in r²SCAN is typically 20 to 30% too narrow, by our tests."], "values": {"formation_energy_eV_per_atom": -2.735, "energy_above_hull_meV_per_atom": 0, "cohesive_energy_eV_per_atom": 6.45, "band_gap_eV": 5.89, "gap_is_direct": false, "least_direct_gap_eV": 5.9, "density_g_per_cm3": 2.94, "volume_Å3_per_atom": 10.89, "magnetic_order": "none", "dimensions_of_bonding": 3, "is_polar": false, "nearest_neighbours_Å": {"B–O": 1.33, "Na–O": 2.39, "Sr–O": 2.51}, "neighbours": {"Na": "8 O at 2.39 to 2.80 Å", "Sr": "8 O at 2.51 to 2.86 Å", "B1 and B4": "4 O at 1.44 to 1.51 Å", "B2, B3 and B5": "3 O at 1.33 to 1.40 Å", "O1, O2 and O4": "2 B at 1.36 to 1.51 Å (119 to 125° apart), 1 Sr at 2.58 to 2.86 Å and 1 Na at 2.57 to 2.80 Å", "O3 and O8": "2 B at 1.34 to 1.47 Å (122 to 127° apart) and 1 Na at 2.39 to 2.45 Å", "O5": "2 B at 1.38 and 1.46 Å (123° apart) and 2 Na at 2.48 and 2.58 Å", "O6": "2 B at 1.44 and 1.45 Å (116° apart) and 1 Sr at 2.57 Å", "O7": "1 B at 1.33 Å, 2 Sr at 2.51 and 2.57 Å and 1 Na at 2.55 Å", "O9": "2 B at 1.38 and 1.50 Å (122° apart) and 2 Sr at 2.69 and 2.70 Å"}, "shortest_distances_of_other_pairs_Å": {"Na–B": 2.81, "Sr–B": 3.06, "Na–Na": 3.51, "Na–Sr": 3.68}, "lowest_mixture_of_other_formulas": [{"formula": "SrB4O7", "space_group": "Pmn2_1", "share_of_atoms": 0.6, "formation_energy_eV_per_atom": -2.823, "structure_is_from": "the Materials Project"}, {"formula": "Na3SrB5O10", "space_group": "P-1", "share_of_atoms": 0.237, "formation_energy_eV_per_atom": -2.615, "structure_is_from": "the Materials Project"}, {"formula": "Na2B4O7", "space_group": "P-1", "share_of_atoms": 0.163, "formation_energy_eV_per_atom": -2.533, "structure_is_from": "the Materials Project"}], "energy_above_that_mixture_meV_per_atom": -9}, "structure": {"cell": {"a": 6.491, "b": 13.95, "c": 8.04, "beta": 106.77}, "sites": [["Na", "4e", 0.0345, 0.085, 0.3497], ["Sr", "4e", 0.3989, 0.7287, 0.4399], ["B", "4e", 0.0558, 0.1441, 0.8685], ["B", "4e", 0.0867, 0.2479, 0.6243], ["B", "4e", 0.287, 0.5498, 0.7362], ["B", "4e", 0.3395, 0.1125, 0.7291], ["B", "4e", 0.4061, 0.5572, 0.1626], ["O", "4e", 0.0167, 0.726, 0.7549], ["O", "4e", 0.0119, 0.1715, 0.0311], ["O", "4e", 0.0727, 0.5588, 0.7002], ["O", "4e", 0.2496, 0.1916, 0.6003], ["O", "4e", 0.2698, 0.0208, 0.6449], ["O", "4e", 0.2813, 0.1268, 0.8872], ["O", "4e", 0.3323, 0.6469, 0.1433], ["O", "4e", 0.3719, 0.0393, 0.2921], ["O", "4e", 0.4215, 0.6248, 0.7268]], "relaxed_in": "r²SCAN", "before_relaxation": {"source": "a calculated one from the Materials Project", "space_group": "P2_1/c", "cell": {"a": 6.562, "b": 14.105, "c": 8.179, "beta": 106.69}, "sites": [["Na", "4e", 0.0343, 0.0841, 0.3499], ["Sr", "4e", 0.3979, 0.73, 0.4392], ["B", "4e", 0.0577, 0.1455, 0.8696], ["B", "4e", 0.0902, 0.2471, 0.6255], ["B", "4e", 0.2855, 0.5511, 0.7327], ["B", "4e", 0.3417, 0.1125, 0.7327], ["B", "4e", 0.4105, 0.5565, 0.1662], ["O", "4e", 0.0138, 0.7266, 0.7546], ["O", "4e", 0.0147, 0.1738, 0.0302], ["O", "4e", 0.0721, 0.5607, 0.6971], ["O", "4e", 0.2532, 0.1908, 0.6038], ["O", "4e", 0.2734, 0.0208, 0.6498], ["O", "4e", 0.282, 0.1274, 0.8884], ["O", "4e", 0.3384, 0.6461, 0.146], ["O", "4e", 0.3686, 0.0376, 0.2896], ["O", "4e", 0.4204, 0.6252, 0.7222]]}}, "notes_on_the_results": {"notes": ["Through its 8 O, Na shares a face with 1 Sr, edges with 1 Na and 4 B, and corners with 2 Sr and 7 B. Through its 8 O, Sr shares a face with 1 Na, edges with 2 Sr and 3 B, and corners with 2 Na and 8 B. Through its 3 to 4 O, each B shares edges with 0 to 1 Na and 0 to 2 Sr, and corners with 0 to 3 Na, 0 to 3 Sr and 2 to 4 B (B–O–B 116 to 127°).", "The relaxed crystal is itself among the listed phases, one from the Materials Project, and the Materials Project or the COD lists a sample in its space group.", "No moments survive from a start with parallel spins.", "The band gap is indirect, from a point near k = (0.11, 0, −0.28) to Γ. At their nearest, the two edges' k-points lie 0.23 Å⁻¹ apart. The least direct gap lies at Γ. Here k is in the reciprocal axes of the conventional cell."]}, "run_times": {"relaxation_and_ground_state": ["The learned potential PET-MAD, first guess at the structure, which DFT may not use (64 atoms): 31 s on 4 vCPUs (AMD EPYC).", "r²SCAN single point, 2 runs (64 atoms): 16 s (12 k-points, spin-polarised) and 23 s (60 k-points) on 16 vCPUs (AMD EPYC).", "r²SCAN relaxation (64 atoms, 12 k-points, 8 steps): 21 s on 16 vCPUs (AMD EPYC).", "r²SCAN single point with band energies, 3 runs (64 atoms, 12 k-points): from 14 s (bands at 14 k-points) to 37 s (bands at 81 k-points) on 16 vCPUs (AMD EPYC), summing to 73 s.", "Together these used 38 vCPU-minutes."]}}